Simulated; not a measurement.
{"formula": "YZrRu6B4", "space_group": "Pmmm", "property": "magnetic moments under pressure", "method": {"name": "r²SCAN, from cells of slightly less and more volume with the shape and atoms relaxed, at 0 K", "program": "dft", "known_error": "In our tests of r²SCAN on three strongly magnetic metals, the net moment's fall with pressure was within 12% of the measured one in two of them, but three times too small in YFe₂, and in 29 crystals whose d ln m/d ln V was 1 or more, another meta-GGA found no magnetic order in half, and typically differed by a factor of two in the rest."}, "caution": "The crystal's structure or ground state is in some doubt; see the notes after the results.", "structure": {"cell": {"a": 2.998, "b": 5.459, "c": 9.403}, "sites": [["Y", "1a", 0, 0, 0], ["Zr", "1g", 0, 0.5, 0.5], ["Ru", "1d", 0.5, 0, 0.5], ["Ru", "1f", 0.5, 0.5, 0], ["Ru", "4v", 0.5, 0.258, 0.2584], ["B", "2q", 0, 0, 0.3311], ["B", "2r", 0, 0.5, 0.1657]], "relaxed_in": "r²SCAN", "starting_structure": "a calculated one, made by putting other elements into a structure from the Materials Project or the Crystallography Open Database and relaxing it with the learned potential PET-OMat"}, "values": {"log_moment_slope_with_log_volume": null, "hydrostatic_bulk_modulus_GPa": 250}, "ground_state": {"method": "r²SCAN", "program": "dft", "energy_above_hull_meV_per_atom": 31, "magnetic_order": "ferromagnetic"}, "notes_on_the_results": {"notes": ["With 2% less and more volume (steps of 0.02 in ln V), and the shape and atoms relaxed, in the same magnetic order, the pressure changes by +5.21 and −4.78 GPa, which is a bulk modulus of 250 GPa. Each 1% of volume changes a by 0.33%, b by 0.34% and c by 0.33%.", "The moments are too weak for a slope, at 0.024 μB per atom. From the squeezed cell to the stretched one, the integral of the spin density's size is 0.023, 0.024 and 0.027 μB per atom.", "The remaining notes are on the crystal's structure and ground state.", "DFT often gives a metal weak moments that the real one lacks, so this one's may not be real."]}, "run_times": {"this_property": ["r²SCAN relaxation in a fixed cell, 6 runs (12 atoms, 560 k-points, spin-polarised): from 38 s (2 steps) to 62 s (4 steps) on 16 vCPUs (Intel Xeon), summing to 5.0 min."]}}